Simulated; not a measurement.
{"formula": "Sr3Ga3Ge2TaO14", "space_group": "P321", "property": "dielectric response", "method": {"name": "r²SCAN perturbation theory, at 0 K", "program": "dft", "known_error": "In our tests against measurements, in r²SCAN, electronic permittivities under 5, in transition metals' compounds, were typically 10% off (4 crystals), and static ones under 20 were 4% off (85, mostly measured at room temperature)."}, "notes": ["The indices and the reflectance, at normal incidence, hold well below the gap and above the vibrations, and the polarisability is by Clausius and Mossotti's relation. A single permittivity is a mean over directions, and the single index and the reflectance follow from the mean electronic permittivity. The principal indices are listed lowest first, and the birefringence is their spread.", "Tensors have x along a and y in the plane of a and b, and a Born tensor is that of the atom at its site's listed position, with a row for each direction of the field. An element's sites are numbered in the structure's order.", "The listed frequencies are harmonic, at Γ and transverse, with each degenerate set given once. Stability away from Γ wasn't calculated.", "The static permittivity is for a cell that keeps its shape, so it leaves out any part from a piezoelectric strain.", "The values leave out spin–orbit coupling.", "The remaining notes are on the crystal's structure and ground state.", "In a wide-gap oxide of Ti, V, Nb, Ta, Mo or W, the gap in r²SCAN is typically 0 to 15% below the measured edge of absorption, by our tests."], "values": {"static_permittivity": 13.9, "electronic_permittivity": 3.37, "ionic_permittivity": 10.6, "refractive_index": 1.84, "principal_refractive_indices": [1.815, 1.815, 1.878], "birefringence": 0.063, "reflectance_below_the_gap": 0.087, "electronic_polarisability_Å3_per_formula_unit": 32.9, "static_permittivity_tensor": [[11.5, 0, 0], [0, 11.5, 0], [0, 0, 18.8]], "electronic_permittivity_tensor": [[3.29, 0, 0], [0, 3.29, 0], [0, 0, 3.53]], "born_charges_e": [{"site": "Sr", "mean": 2.52, "tensor": [[2.77, 0, 0], [0, 2.45, -0.08], [0, -0.03, 2.35]]}, {"site": "Ga", "mean": 3.0, "tensor": [[3.29, 0, 0], [0, 2.52, 0.48], [0, -0.33, 3.19]]}, {"site": "Ge", "mean": 3.14, "tensor": [[3.21, 0.02, 0], [-0.02, 3.21, 0], [0, 0, 2.99]]}, {"site": "Ta", "mean": 6.03, "tensor": [[5.31, 0, 0], [0, 5.31, 0], [0, 0, 7.48]]}, {"site": "O1", "mean": -1.79, "tensor": [[-1.64, 0.03, 0], [-0.03, -1.64, 0], [0, 0, -2.09]]}, {"site": "O2", "mean": -2.25, "tensor": [[-1.6, -0.01, 0.36], [0.04, -2.5, 0.88], [0.31, 0.95, -2.66]]}, {"site": "O3", "mean": -1.96, "tensor": [[-2.67, 0.28, 0], [0.29, -1.56, -0.1], [-0.08, -0.11, -1.65]]}], "infrared_active_frequencies_cm-1": [57, 96, 96, 103, 119, 128, 133, 152, 157, 174, 185, 203, 218, 242, 244, 269, 273, 285, 291, 334, 367, 447, 484, 492, 500, 532, 544, 605, 632, 679, 735, 788, 795, 820], "permittivity_that_each_adds": [2.53, 0.21, 0.19, 0.19, 0.46, 0.14, 0.14, 0.91, 0.21, 1.23, 0.47, 0.23, 0.15, 0.25, 0.03, 0.24, 0.35, 0.17, 0.17, 0.6, 0.15, 0.17, 0.06, 0.2, 0.06, 0.17, 0.18, 0.27, 0.23, 0.01, 0.14, 0.06, 0.02, 0.0], "other_optical_frequencies_cm-1": [124, 164, 193, 229, 341, 521, 554, 789, 795, 831], "highest_polar_longitudinal_frequency_cm-1": 832}, "structure": {"cell": {"a": 8.396, "c": 5.117}, "sites": [["Sr", "3e", 0.4247, 0, 0], ["Ga", "3f", 0.7516, 0, 0.5], ["Ge", "2d", "1/3", "2/3", 0.4689], ["Ta", "1a", 0, 0, 0], ["O", "2d", "1/3", "2/3", 0.804], ["O", "6g", 0.0905, 0.2183, 0.7674], ["O", "6g", 0.1588, 0.695, 0.3204]], "relaxed_in": "r²SCAN", "starting_structure": "a calculated one from the Materials Cloud three-dimensional crystals database, as copied in the data set Massive Atomic Diversity"}, "ground_state": {"method": "r²SCAN", "program": "dft", "energy_above_hull_meV_per_atom": 0, "magnetic_order": "none"}, "notes_on_the_results": {"notes": ["Of the 10.6 that the ions add to the mean permittivity, 2.53 comes from the vibration at 57 cm⁻¹ (kinetic energy 67% O and 24% Sr), 1.23 from that at 174 cm⁻¹ (37% O, 32% Sr, 16% Ge and 15% Ga) and 0.91 from that at 152 cm⁻¹ (64% O, 17% Ga and 12% Sr). The polar vibrations' mean frequency, weighted by what each adds and taken over inverse squares, is 101 cm⁻¹.", "The lowest optical vibration's kinetic energy is 67% O and 24% Sr, and the highest one's 93% O."]}, "run_times": {"this_property": ["r²SCAN DFPT Γ-point phonons, permittivity and Born charges with their ground state (23 atoms, 36 k-points, 6×6×6 k-mesh for the field's response in a reduced basis): 5.9 min on 16 vCPUs (AMD EPYC)."]}}